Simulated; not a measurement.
{"formula": "CeMg3", "space_group": "Fm-3m", "property": "optical response and colour of a metal", "method": {"name": "r²SCAN", "program": "dft", "known_error": "In our tests on 21 metals, its reflectance near 633 nm missed the measured one by 4 percentage points in the median, but by 19 to 28 in copper, TiN and AuAl₂, and in an earlier test by 38 in VN."}, "notes": ["The spectrum is that of independent particles, without local fields or spin–orbit coupling. The free electrons' damping isn't calculated, but taken as 0.1 eV. The transitions between bands are smeared by 0.1 eV, and their lifetimes, which would smooth peaks and dips, are left out.", "A reflectance is a flat surface's at normal incidence, and the colour is that of its mirror reflection in daylight. They and ε are means over polarisations. The film is free-standing and has that mean ε, and the sunlight is AM1.5G. The sphere is far smaller than the wavelength, and a value for a range is a mean over photon energy.", "The lowest plasmon is taken as the first energy at which ε₁ rises through zero with an ε₂ under 2, or under 5 if that zero is sharp. The strongest peak of energy loss can lie far higher. Over 8 eV ε₁ often grazes zero, so the plasmon can be many eV wide, and another zero could have counted. Its energy hasn't been tested against measurement.", "The remaining notes are on the crystal's structure and ground state.", "r²SCAN leaves the 4f electron of trivalent Ce at the Fermi level, which can make an insulator a metal. A partly filled 4f shell has several states in r²SCAN, and a calculation can end in one that is up to 0.1 eV per atom above the lowest.", "r²SCAN can give a metal moments that are too large, or that the real one lacks, and can choose the wrong order."], "caution": "Some of these results are doubtful; see the notes after them.", "values": {"unscreened_plasma_energy_of_free_electrons_eV": 3.44, "polarisation_of_plasmon_and_onset": "in the direction in which the crystal conducts best", "lowest_plasmon_eV": 11.04, "interband_onset_eV": null, "reflectance_percent": {"450 nm": 60, "550 nm": 58, "633 nm": 60, "650 nm": 60}, "permittivity_at_633_nm": {"ε1": -5.0, "ε2": 22}, "interband_ε2": {"0.5 eV": 25, "0.75 eV": 33, "1 eV": 27, "1.25 eV": 25, "1.5 eV": 22, "2 eV": 21, "3 eV": 7.9, "5 eV": 6.4}, "plasmonic_quality_−ε1/ε2_at_633_nm": 0.22, "colour_CIELAB": {"L*": 81, "a*": 1, "b*": 0, "C*": 1}, "sunlight_absorbed_by_an_opaque_piece_percent": 43, "daylight_through_a_10_nm_film_percent": 24, "width_of_hyperbolic_range_eV": null, "absorption_of_a_small_sphere_in_water_um2_per_um3": {"400 to 700 nm": 20, "700 to 1350 nm": 5.1}, "mean_interband_ε2_from_800_to_2500_nm": 27}, "structure": {"cell": {"a": 7.428}, "sites": [["Ce", "4a", 0, 0, 0], ["Mg", "4b", 0.5, 0.5, 0.5], ["Mg", "8c", 0.25, 0.25, 0.25]], "relaxed_in": "r²SCAN", "starting_structure": "a measured one from the Crystallography Open Database"}, "ground_state": {"method": "r²SCAN", "program": "dft", "energy_above_hull_meV_per_atom": 0, "magnetic_order": "antiferromagnetic", "kind_of_order_is_decided_in_this_method": false}, "notes_on_the_results": {"notes": ["The free electrons' plasma energy is 3.44 eV (3.7 along c, 3.3 along b and 3.3 along a). The plasmon is given for light polarised in the direction in which the crystal conducts best. That polarisation's ε₁ first rises through zero at 0.83 eV, but with an ε₂ of 27 that is too damped to count as a plasmon. The lowest zero that is sharp, or has little loss, is the plasmon at 11.04 eV.", "Up to 8 eV, the mean ε₂ of the transitions between bands has local peaks of 34 at 0.7 eV, 30 at 1.8 eV and 9.6 at 3.7 eV. For light polarised in the direction in which the crystal conducts best, the ε₂ of the transitions between bands is already over 1 at 0.3 eV, the lowest energy that is looked at, so no onset is given. A clear window, in which it stays under 1 just above the plasmon, is looked for only where the plasmon lies under 5 eV.", "At 633 nm, depending on the polarisation, the reflectance runs from 59 to 61%, a contrast of 2 points.", "Between 0.5 and 5 eV, a small sphere of it in water absorbs with its most prominent peak at 3.30 eV, where its cross-section for each volume is 52 μm² per μm³ and ε is −2.1 + 6.4i for the polarisation that absorbs most. By 5 eV that cross-section has risen further, to 77. The sphere's plasmon needs ε₁ near −3.5 and a small ε₂.", "From 0.53 eV to 0.82 eV, ε₁ is negative for one polarisation and positive for another, and that is the widest of several such stretches. But to count as hyperbolic it has to be larger in size than ε₂ in both, and no such range is 0.05 eV wide. Within that stretch it comes nearest at 0.62 eV, where ε is −8.8 + 35i along c and 8.9 + 36i along b.", "These are the figures of the magnetic order that is given, and can change much with that order. The plasma energy and colour can be far off if the moments are false. Correlation, which makes the electrons of a narrow f band heavier, is left out, so the real plasma energies are probably lower. Its magnetic order, with its orbitals, has less symmetry than the structure, and so adds to any difference between polarisations. Domains, or warmth, would average that part out. r²SCAN misplaces the f levels of Ce, so the transitions from or to them are unreliable.", "The order of its spins splits polarisations that the structure makes alike, so its contrast between polarisations and any hyperbolic range may owe something to that order, and aren't given as values.", "The remaining notes are on the crystal's structure and ground state.", "Learned potentials relaxed some other structures of this formula and put them higher, and DFT didn't calculate them, so one may still be lower.", "The magnetic order is undecided, since the states that were compared may fill their orbitals differently."]}, "run_times": {"this_property": ["r²SCAN single point with independent-particle optics (8 atoms, 490 k-points, 81 empty bands, spin-polarised): 32 min on 4 vCPUs (AMD EPYC)."]}}